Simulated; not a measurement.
{"formula": "YbSnTeO6", "space_group": "P312", "property": "orbital make-up of the electronic states", "method": {"name": "r²SCAN, with Löwdin's projections of the states", "program": "our DFT code", "known_error": "In our tests on 61 crystals, our DFT code and VASP agreed within 0.05 eV on a centre and 1 point on a share nine times in ten, but another choice of orbitals often changes a share by 10 to 60% of itself, and typically moves a centre by 0.1 eV, or by 0.3 for an early metal's d and 0.7 for a metal's p."}, "notes": ["Our DFT code projects the states on free atoms' orbitals, made orthogonal by Löwdin's method, and our own script averages over energy, so counts and shares are approximate.", "A shell's centre is the mean energy of the middle 80% of its filled states, over all its element's atoms, and its marks are the means around their 10% and 90% points. Its count includes its share of the bonds, so a formally empty shell has one too.", "What a shell has below the lowest energy that is counted, as in the 2s bands of N, O and F, is left out, so its count can be short.", "Energies are from the Fermi level, and states are counted down to −12 eV, or −17 for Sn 5s and Te 5s. A shell may have gaps between its marks, so its centre is a mean and needn't be a level. Weight in a distant band can pull a mark far out, and the centre too.", "Densities of states are of both spins, and are converged to about 5%, except beside narrow peaks and in dips. Those at the Fermi level are averaged over about 0.1 eV, so beside a steep edge they take in its tail.", "The rest of the states lies in shells that aren't named, such as most elements' outer s, or in no orbital, as between the atoms. Most metals' empty p shells aren't projected on, so their neighbours' counts and shares take in part of that weight.", "The d shell of Yb is wide enough to take in part of the neighbours' states, so its weight in the filled states and at the Fermi level can be too high.", "These states are calculated without spin–orbit coupling, which would split Sn 5p, Te 5p and Yb 4f.", "The remaining notes are on the crystal's structure and ground state.", "r²SCAN binds trivalent Yb too weakly, by about 0.6 eV for each Yb atom beyond its usual error, and divalent YbCl₂ by 0.4, in our tests against measurement. It also puts Yb's filled 4f levels too high, which narrows the gap of a compound of divalent Yb or closes it.", "r²SCAN can give a metal moments that are too large, or that the real one lacks, and can choose the wrong order."], "caution": "The crystal's structure or ground state is in some doubt; see the notes after the results.", "structure": {"cell": {"a": 5.334, "c": 4.913}, "sites": [["Yb", "1a", 0, 0, 0], ["Sn", "1d", "1/3", "2/3", 0.5], ["Te", "1f", "2/3", "1/3", 0.5], ["O", "6l", 0.3688, 0.0139, 0.7224]], "relaxed_in": "r²SCAN", "starting_structure": "a calculated one from the Alexandria database"}, "values": {"filled_shells": {"Yb 5d": {"electrons_per_atom": 0.8, "centre_eV": -6.24, "lower_mark_eV": -8.9, "upper_mark_eV": -4.6}, "Yb 4f": {"electrons_per_atom": 13.5, "centre_eV": -0.75, "lower_mark_eV": -1.0, "upper_mark_eV": -0.4}, "Sn 5s": {"electrons_per_atom": 0.7, "centre_eV": -9.6, "lower_mark_eV": -11.4, "upper_mark_eV": -7.4}, "Sn 5p": {"electrons_per_atom": 0.9, "centre_eV": -7.28, "lower_mark_eV": -8.9, "upper_mark_eV": -5.8}, "Te 5s": {"electrons_per_atom": 0.9, "centre_eV": -12.47, "lower_mark_eV": -13.2, "upper_mark_eV": -4.2}, "Te 5p": {"electrons_per_atom": 1.4, "centre_eV": -8.63, "lower_mark_eV": -9.0, "upper_mark_eV": -7.4}, "O 2p": {"electrons_per_atom": 4.8, "centre_eV": -5.78, "lower_mark_eV": -8.8, "upper_mark_eV": -4.2}}, "states_at_the_fermi_level_per_eV_per_atom": 0.45, "mean_states_per_eV_per_atom_in_ranges_from_the_fermi_level": {"−1.5 to 0 eV": 1.03, "−0.3 to 0 eV": 0.32, "0 to 0.3 eV": 0.34, "0 to 1.5 eV": 0.15}, "shares_at_the_fermi_level_percent": {"Yb 4f": 85, "O 2p": 7, "Te 5s": 4, "Sn 5s": 1, "Yb 5d": 1, "the rest": 3}, "states_at_the_fermi_level_per_eV_per_atom_of_its_element": {"Yb 5d": 0.023, "Yb 4f": 3.39, "Sn 5s": 0.032, "Sn 5p": 0.004, "Te 5s": 0.15, "Te 5p": 0.003, "O 2p": 0.05}}, "ground_state": {"method": "r²SCAN", "program": "our DFT code", "energy_above_hull_meV_per_atom": 116, "magnetic_order": "antiferromagnetic", "kind_of_order_is_decided_in_this_method": false}, "notes_on_the_results": {"notes": ["Within 1.5 eV of the Fermi level the density of states, per eV and atom and averaged over about 0.1 eV, is highest (4.56) at −0.80 eV. It stays above half of that from −0.93 to −0.73 eV. Within 1.5 eV of the Fermi level it is lowest (0.000) at +1.35 eV.", "The remaining notes are on the crystal's structure and ground state.", "The magnetic order is undecided, since the lowest states are too close to rank with confidence.", "With an open 4f shell on Yb, the crystal may really have a gap: in our tests r²SCAN left none in NaYbS₂, to which HSE06 gave 2.2 eV.", "Spin–orbit coupling takes the ground state's density of states at the Fermi level from 0.45 to 0.55 per eV per atom.", "Spin–orbit coupling takes the ground state's largest spin moment from 0.35 to 0.23 μB."]}, "run_times": {"this_property": ["Our DFT code, r²SCAN single point with density of states (18 atoms, 196 k-points, 1,176-point k-mesh for the density of states, spin-polarised): 6.2 min on 16 vCPUs (Intel Xeon)."]}}